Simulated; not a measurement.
{"material": "amorphous SiO₂/largely crystalline HfO₂ with an oxide layer of 50% Ca and 50% Sc", "family": "dipole layers between amorphous silica and largely crystalline hafnia", "design": {"dopant": "Sc", "codopant": "Ca", "share": 50}, "added_cations_1e14_per_cm2": {"Ca": 3.63, "Sc": 3.63}, "method": "Learned potentials made this structure. NEP89 quenched the two films, and PET-MAD relaxed them, and then, with every mass set to 25 u, melted the middle of the stack at 5000 K, held it at 3200 K for 4.5 ps, cooled it to 1400 K in 9 ps and then to 100 K, and relaxed it. r²SCAN at 500 eV (PAW, Γ point, dipole correction) then relaxed it for up to 12 steps, towards 0.12 eV/Å. Atoms tagged 0 stayed where the potentials put them, and those tagged 2 moved as one body. The undoped stacks' and crystalline oxides' values were calculated beforehand in the DFT code, with the same PAW files. A threshold shift is the vacuum step of a blank, which is the same stack with a layer of HfO₂, less this stack's.", "check_against_measurements": "This method missed its check: for six elements, differences between mean shifts were 0.32 V off, where 0.25 was allowed and predicting no change gives 0.44. That supports a large change's direction, and not its size. The other quantities are unchecked. No measured shift was compared for Ca. Measured with Sc alone, in other stacks: −0.05 V for a whole film of its oxide, with fixed charge taken out (Adachi et al., ECS Transactions 11(4), 157, 2007).", "limits": "There is no silicon channel, gate metal or fixed charge, and the layer was put at the interface by hand. The potentials have no explicit long-range electrostatics. PET-MAD's energies favour large dipoles more than r²SCAN's do, so it probably exaggerates differences between layers. The slab's free faces can set its gap. The melt's height is fixed by an assumed volume for each oxide, which the added thickness mostly repeats.", "note": "This is one small glass. Its step scatters from glass to glass by 0.6 to 1.2 V, depending on the layer, so only the mean of many is a prediction. A state's shares are as the DFT code divides it among the atoms, and another division would give other shares.", "zero_of_the_shifts": "The blank only adds HfO₂ to HfO₂, which should shift nothing, yet its vacuum step lies 0.26 ± 0.05 V from that of the stack with no layer, for an unknown cause. So the zero of these shifts is unsure by about that much, and those from the blank were mostly more negative than the measured ones.", "threshold_shift_of_all_cells_V": {"mean": -0.496, "standard_error": 0.076, "cells": 128, "mean_from_the_stack_with_no_layer": -0.231}, "r2SCAN": {"vacuum_step_hafnia_less_silica_eV": -0.65, "slab_gap_eV": 4.353, "highest_filled_state_shares": {"O": 0.95, "Si": 0.0, "Hf": 0.05, "Sc": 0.0, "Ca": 0.0}, "lowest_empty_state_shares": {"O": 0.25, "Si": 0.01, "Hf": 0.06, "Sc": 0.67, "Ca": 0.0}, "threshold_shift_V": -1.353, "largest_force_left_eV_per_angstrom": 0.095, "dopants": {"Ca": {"effective_coordination_number": 4.5, "oxygen_bond_angstrom": 2.318, "share_of_its_oxygens_on_Si": 0.67, "share_of_its_oxygens_on_Hf": 0.39}, "Sc": {"effective_coordination_number": 5.52, "oxygen_bond_angstrom": 2.107, "share_of_its_oxygens_on_Si": 0.5, "share_of_its_oxygens_on_Hf": 0.6}}, "Si_O_Si_bridges": 41, "oxygens_on_one_Si": 14, "O_O_bonds": 0}, "structure_from_the_learned_potentials": {"cell_angstrom": [10.5, 10.5, 29.0], "elements": "O O Si O Si Si Si O O O O Si O O O O O O O Si O Si O Si O Si Si O O Si O Si O O O O O Si O O Si O Si Si O O Si O O O O Si Si O O O Si O Si O O O O O O O O Si O Si Si O Hf O O Hf O Hf O O Hf O Hf O O O O O Hf Hf O O Hf O O O O Hf O O Hf O O O O O O O Hf Hf O O O O Hf O Hf O Hf Hf O O Hf Hf Hf O O Hf O O Hf O Hf O O O O Hf O Hf O O O O O O Sc Sc Ca O Sc O Ca O Ca O Sc O Ca O O O", "tags": "011100011011011010010101011011011011110001000101111110110001100010011101221111111222212112211211212112111122122121222221122211212222211122112121111111111111111111", "positions_angstrom": [[1.367, 3.552, 9.153], [1.087, 4.503, 11.56], [6.69, 5.121, 9.739], [4.926, 5.18, 13.16], [2.68, 0.043, 7.358], [1.785, 3.06, 7.656], [7.221, 2.867, 6.041], [4.992, 0.104, 12.413], [9.039, 8.465, 10.799], [1.906, 1.447, 7.589], [6.71, 9.04, 11.434], [5.185, 9.101, 11.844], [5.672, 4.278, 8.745], [0.655, 9.753, 16.52], [3.135, 6.207, 11.611], [3.459, 10.0, 8.704], [6.047, 6.509, 15.162], [0.466, 3.497, 6.731], [2.461, 7.602, 8.683], [9.529, 1.408, 12.228], [6.526, 1.433, 5.64], [1.905, 6.266, 15.191], [8.234, 2.994, 7.394], [7.959, 9.637, 10.588], [9.153, 5.465, 6.664], [4.697, 6.255, 11.996], [5.509, 1.379, 13.361], [6.089, 9.77, 6.874], [4.148, 1.626, 14.241], [3.354, 0.389, 15.097], [8.081, 5.749, 8.982], [0.162, 8.644, 10.961], [0.309, 1.969, 11.37], [5.876, 3.805, 6.254], [9.727, 0.731, 13.722], [0.711, 7.113, 11.228], [5.674, 6.116, 10.681], [1.447, 3.097, 10.766], [10.291, 7.312, 7.977], [7.688, 7.738, 7.452], [4.943, 3.433, 7.565], [0.679, 9.656, 12.035], [8.811, 6.591, 7.784], [9.366, 3.856, 6.511], [3.839, 0.305, 6.21], [3.948, 8.821, 10.817], [5.399, 0.698, 6.606], [2.803, 2.394, 11.145], [7.319, 4.556, 13.696], [4.987, 7.754, 12.78], [1.291, 6.046, 13.642], [1.564, 5.981, 12.001], [7.292, 3.535, 12.372], [5.242, 8.067, 8.664], [7.324, 4.217, 10.918], [10.165, 4.444, 18.316], [3.756, 8.474, 9.235], [8.5, 3.417, 5.122], [6.584, 8.789, 8.041], [5.428, 3.924, 15.491], [1.723, 4.843, 15.969], [1.533, 9.385, 7.061], [3.312, 3.668, 7.354], [7.314, 9.8, 9.09], [6.755, 1.098, 14.318], [0.505, 9.265, 9.454], [5.182, 1.82, 7.797], [10.295, 8.386, 16.34], [5.947, 2.61, 12.415], [5.905, 5.067, 14.478], [1.046, 8.33, 8.24], [9.127, 8.378, 15.198], [8.407, 9.59, 22.344], [4.909, 0.526, 23.871], [6.592, 9.205, 18.085], [10.466, 1.308, 15.826], [1.476, 9.282, 20.246], [4.919, 5.372, 18.648], [8.394, 4.038, 20.204], [4.9, 6.767, 20.106], [10.283, 2.837, 19.629], [10.154, 5.458, 22.062], [1.402, 4.339, 22.348], [3.157, 0.202, 22.059], [3.155, 5.45, 22.053], [8.168, 9.34, 20.197], [10.157, 0.208, 22.051], [8.511, 1.635, 19.574], [3.065, 7.887, 19.705], [6.656, 6.926, 23.444], [1.404, 0.524, 23.872], [6.542, 8.942, 15.155], [4.814, 0.068, 18.391], [1.402, 2.967, 23.822], [3.367, 3.985, 18.165], [0.771, 7.127, 16.003], [4.901, 2.968, 23.826], [8.324, 5.314, 18.475], [3.154, 2.924, 21.866], [8.458, 6.819, 19.835], [6.68, 2.643, 19.733], [8.403, 5.778, 23.878], [3.185, 9.639, 14.106], [1.434, 1.556, 20.034], [1.138, 6.919, 19.401], [0.323, 1.792, 17.767], [10.155, 8.181, 21.865], [6.655, 8.179, 21.861], [6.595, 7.953, 19.759], [10.156, 6.928, 23.45], [4.906, 5.777, 23.867], [3.306, 6.498, 18.181], [10.157, 2.932, 21.864], [6.524, 1.311, 18.019], [3.156, 6.923, 23.441], [3.156, 8.176, 21.857], [10.157, 1.675, 23.446], [6.657, 0.207, 22.054], [6.656, 1.673, 23.449], [3.194, 2.667, 19.75], [6.53, 6.602, 18.114], [8.407, 0.525, 23.872], [1.406, 9.59, 22.343], [3.156, 1.673, 23.45], [10.073, 8.177, 19.737], [4.934, 9.32, 20.121], [8.405, 8.22, 23.817], [1.491, 0.138, 18.546], [4.905, 8.218, 23.815], [8.408, 2.966, 23.82], [4.905, 4.335, 22.347], [6.656, 5.454, 22.056], [8.406, 4.342, 22.349], [4.94, 4.061, 20.22], [9.456, 2.924, 15.562], [1.516, 4.099, 20.11], [1.408, 8.218, 23.816], [4.907, 9.589, 22.343], [9.383, 7.985, 17.662], [8.192, 0.011, 18.391], [1.408, 5.777, 23.873], [4.929, 1.516, 19.944], [6.651, 2.928, 21.869], [8.39, 5.666, 16.473], [4.361, 10.338, 16.244], [3.19, 1.361, 18.121], [4.639, 8.327, 14.929], [1.616, 5.256, 18.29], [9.749, 4.942, 14.925], [6.681, 4.02, 18.229], [7.429, 7.464, 16.331], [8.637, 0.408, 16.394], [2.428, 0.42, 12.056], [8.677, 2.764, 12.552], [3.32, 3.219, 16.025], [3.35, 6.881, 15.196], [8.062, 10.067, 14.635], [2.03, 1.3, 15.428], [7.238, 2.601, 16.14], [8.516, 0.498, 11.277], [3.099, 9.302, 18.308], [10.101, 10.035, 18.887]]}, "structure_after_r2SCAN": {"cell_angstrom": [10.5, 10.5, 29.0], "elements": "O O Si O Si Si Si O O O O Si O O O O O O O Si O Si O Si O Si Si O O Si O Si O O O O O Si O O Si O Si Si O O Si O O O O Si Si O O O Si O Si O O O O O O O O Si O Si Si O Hf O O Hf O Hf O O Hf O Hf O O O O O Hf Hf O O Hf O O O O Hf O O Hf O O O O O O O Hf Hf O O O O Hf O Hf O Hf Hf O O Hf Hf Hf O O Hf O O Hf O Hf O O O O Hf O Hf O O O O O O Sc Sc Ca O Sc O Ca O Ca O Sc O Ca O O O", "tags": "011100011011011010010101011011011011110001000101111110110001100010011101221111111222212112211211212112111122122121222221122211212222211122112121111111111111111111", "positions_angstrom": [[1.367, 3.552, 9.153], [1.097, 4.354, 11.569], [6.705, 5.113, 9.712], [4.91, 5.037, 13.04], [2.68, 0.043, 7.358], [1.785, 3.06, 7.656], [7.221, 2.867, 6.041], [5.102, 0.085, 12.13], [9.041, 8.376, 10.735], [1.906, 1.447, 7.589], [6.733, 8.872, 11.398], [5.2, 9.003, 11.81], [5.672, 4.278, 8.745], [0.764, 9.574, 16.208], [3.118, 6.107, 11.501], [3.459, 10.0, 8.704], [6.002, 6.377, 15.048], [0.466, 3.497, 6.731], [2.461, 7.602, 8.683], [9.544, 1.361, 12.079], [6.526, 1.433, 5.64], [1.896, 6.147, 14.98], [8.234, 2.994, 7.394], [7.949, 9.542, 10.565], [9.153, 5.465, 6.664], [4.674, 6.151, 11.918], [5.619, 1.282, 13.136], [6.089, 9.77, 6.874], [4.303, 1.492, 14.077], [3.447, 0.213, 14.773], [8.081, 5.749, 8.982], [0.166, 8.496, 10.907], [0.293, 1.845, 11.154], [5.876, 3.805, 6.254], [9.836, 0.637, 13.501], [0.674, 6.931, 10.991], [5.676, 6.07, 10.624], [1.459, 2.993, 10.712], [10.291, 7.312, 7.977], [7.688, 7.738, 7.452], [4.943, 3.433, 7.565], [0.755, 9.386, 12.036], [8.811, 6.591, 7.784], [9.366, 3.856, 6.511], [3.839, 0.305, 6.21], [3.922, 8.764, 10.809], [5.399, 0.698, 6.606], [2.804, 2.263, 11.057], [7.335, 4.477, 13.582], [5.005, 7.618, 12.68], [1.2, 6.043, 13.465], [1.54, 5.879, 11.864], [7.342, 3.483, 12.255], [5.242, 8.067, 8.664], [7.4, 4.202, 10.833], [10.239, 4.165, 17.966], [3.756, 8.474, 9.235], [8.5, 3.417, 5.122], [6.584, 8.789, 8.041], [5.461, 3.778, 15.347], [1.762, 4.667, 15.648], [1.533, 9.385, 7.061], [3.312, 3.668, 7.354], [7.314, 9.8, 9.09], [6.898, 0.955, 14.024], [0.505, 9.265, 9.454], [5.182, 1.82, 7.797], [10.345, 8.25, 16.022], [6.009, 2.562, 12.238], [5.9, 4.944, 14.353], [1.046, 8.33, 8.24], [9.26, 8.196, 14.813], [8.496, 9.291, 21.971], [4.998, 0.227, 23.498], [6.657, 8.877, 17.685], [10.54, 1.134, 15.528], [1.588, 8.994, 19.881], [4.993, 5.079, 18.269], [8.468, 3.749, 19.851], [4.973, 6.47, 19.739], [10.376, 2.549, 19.269], [10.243, 5.159, 21.69], [1.491, 4.04, 21.975], [3.246, -0.097, 21.687], [3.244, 5.151, 21.68], [8.235, 9.053, 19.822], [10.246, -0.092, 21.679], [8.611, 1.361, 19.161], [3.152, 7.598, 19.334], [6.746, 6.627, 23.072], [1.494, 0.225, 23.5], [6.652, 8.773, 14.793], [4.909, -0.206, 18.069], [1.491, 2.668, 23.449], [3.42, 3.716, 17.809], [0.796, 6.932, 15.905], [4.99, 2.669, 23.453], [8.401, 5.023, 18.131], [3.243, 2.625, 21.493], [8.587, 6.552, 19.434], [6.778, 2.344, 19.375], [8.493, 5.479, 23.506], [3.363, 9.512, 13.712], [1.545, 1.279, 19.697], [1.187, 6.674, 19.003], [0.461, 1.574, 17.446], [10.244, 7.882, 21.492], [6.744, 7.88, 21.488], [6.672, 7.647, 19.4], [10.245, 6.629, 23.077], [4.995, 5.478, 23.494], [3.382, 6.216, 17.822], [10.246, 2.632, 21.492], [6.618, 0.986, 17.684], [3.246, 6.624, 23.068], [3.245, 7.877, 21.484], [10.246, 1.376, 23.073], [6.746, -0.092, 21.681], [6.746, 1.374, 23.077], [3.279, 2.394, 19.386], [6.621, 6.292, 17.801], [8.496, 0.226, 23.499], [1.495, 9.291, 21.97], [3.245, 1.374, 23.077], [10.164, 7.946, 19.394], [5.031, 9.028, 19.759], [8.494, 7.921, 23.445], [1.6, -0.131, 18.2], [4.994, 7.919, 23.442], [8.497, 2.667, 23.447], [4.994, 4.036, 21.974], [6.746, 5.155, 21.683], [8.495, 4.043, 21.977], [5.036, 3.772, 19.837], [9.51, 2.75, 15.333], [1.599, 3.828, 19.749], [1.497, 7.919, 23.443], [4.996, 9.29, 21.971], [9.314, 8.027, 17.308], [8.302, -0.314, 18.013], [1.497, 5.478, 23.501], [5.013, 1.228, 19.596], [6.74, 2.629, 21.496], [8.525, 5.568, 16.176], [4.412, 10.064, 15.913], [3.291, 1.087, 17.757], [4.697, 8.177, 14.791], [1.661, 4.994, 17.946], [9.78, 4.742, 14.609], [6.789, 3.708, 17.858], [7.512, 7.334, 16.079], [8.745, 0.176, 16.047], [2.461, 0.194, 11.747], [8.748, 2.737, 12.426], [3.34, 3.028, 15.688], [3.32, 6.791, 14.914], [8.167, 9.854, 14.267], [2.101, 1.095, 15.056], [7.299, 2.358, 15.88], [8.487, 0.408, 11.242], [3.203, 9.016, 17.948], [10.216, 9.846, 18.632]]}, "run_times": ["melt and quench of 2 cells with the learned potential PET-MAD, 64 runs (162 atoms): 2,606 to 8,072 s each on 4 vCPUs (AMD EPYC, Intel Xeon).", "r²SCAN relaxation, 128 runs (162 atoms): 84 to 991 s each on 16 vCPUs (AMD EPYC, Intel Xeon).", "HSE06 single point, 4 runs (162 atoms): 425 to 813 s each on 16 vCPUs (AMD EPYC, Intel Xeon)."]}